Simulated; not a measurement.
{"formula": "Ca5ZnO6", "space_group": "C2/m", "property": "point defect", "of": {"defect": "Ni on Zn's site"}, "method": {"name": "HSE06 supercell at one k-point, with the atoms held where r²SCAN left them after a search in PBEsol, and corrected for its size", "program": "VASP 6.6.1, with our DFT code for the band gap and the permittivities, and pydefect 0.10.1 for the correction", "known_error": "Twelve levels of V to Ni in five semiconductors, none an oxide or halide, lay 0.2 eV too near the valence band on average and up to 0.75."}, "notes": ["Charges from +2 to −2 were calculated, in a supercell of 72 atoms whose images lie 10.0 Å apart. There, at one mean-value k-point, away from Γ, VASP relaxed 23 defect structures with PBEsol, and then, with r²SCAN, the best at each charge that the defect held. A relaxation stops, often at its first step in the second functional, once it is predicted to gain under 4 meV more in the first or 8 meV in the second, and that gain is counted. One that runs out of steps may have up to 50 meV left. The size correction (after Kumagai and Oba) uses a static permittivity of 27 to 72 by axis.", "VASP then ran HSE06 on five of the defect's structures and on the perfect cell, with the atoms held. Those are the states that were stable in r²SCAN or might become so, with any other spin that lay lowest in PBEsol but that neither of the two could hold, and the hybrid hasn't tested any other charge. The valence-band top is the perfect cell's highest level, moved by r²SCAN's step from its k-point to the true top, and the gap of 5.1 eV is HSE06's by our DFT code.", "Where Ni has a partly filled d or f shell, its levels are less sure, since its structures and spins come from semilocal functionals, and a hybrid too can misplace such a shell.", "An electron that might trap itself beside it wasn't sought. Only the nearest neighbours are listed, so longer bonds may be left out.", "The remaining notes are on the crystal's structure and ground state.", "The gap in r²SCAN is typically 20 to 30% too narrow, by our tests."], "caution": "Some of these results are doubtful; see the notes after them.", "structure": {"cell": {"a": 5.769, "b": 10.009, "c": 5.758, "beta": 109.37}, "sites": [["Ca", "2a", 0, 0, 0], ["Ca", "4g", 0, 0.3361, 0], ["Ca", "4h", 0, 0.1672, 0.5], ["Zn", "2d", 0, 0.5, 0.5], ["O", "4i", 0.2589, 0, 0.7417], ["O", "8j", 0.2444, 0.3381, 0.7465]], "relaxed_in": "r²SCAN", "starting_structure": "a calculated one from the Alexandria database"}, "values": {"host_band_gap_eV": 5.14, "stable_charges": [2, 1, 0, -1], "transition_levels": [{"charges": "+2/+1", "above_valence_band_eV": 0.59, "below_conduction_band_eV": 4.55}, {"charges": "+1/0", "above_valence_band_eV": 0.75, "below_conduction_band_eV": 4.39}, {"charges": "0/-1", "above_valence_band_eV": 4.27, "below_conduction_band_eV": 0.88}]}, "ground_state": {"method": "r²SCAN", "program": "our DFT code", "energy_above_hull_meV_per_atom": 58, "magnetic_order": "none"}, "notes_on_the_results": {"notes": ["As the Fermi level rises through the gap, the defect's charge goes from +2 to +1, then 0, then −1. (+2/+1) lies 0.59 eV above the valence-band top and 4.55 eV below the conduction-band bottom. (+1/0) lies 0.75 eV above the valence-band top and 4.39 eV below the conduction-band bottom. (0/−1) lies 4.27 eV above the valence-band top and 0.88 eV below the conduction-band bottom.", "Counting from the valence-band top, the study from r²SCAN's energies, in the same gap, has (+2/+1) at 1.11 eV; (+1/0) at 1.21 eV; (0/−1) at 4.25 eV; (−1/−2) at 4.79 eV.", "At a charge of 0, with two unpaired electrons and 86% of the atoms' spin on one Ni, it has 6 O at 2.23 to 2.29 Å, where Zn had 6 O at 2.27 to 2.30 Å. At a charge of −1, with one unpaired electron and 93% of the atoms' spin on one Ni, it has 2 O at 2.02 Å, where Zn had 6 O at 2.27 to 2.30 Å (of which 4 O are now 2.57 to 2.85 Å away), and lies 0.5 Å off the site. At a charge of +1, with one unpaired electron and 73% of the atoms' spin on one Ni, it has 6 O at 2.00 to 2.40 Å, where Zn had 6 O at 2.27 to 2.30 Å. At a charge of +2, it has 6 O at 2.00 Å, where Zn had 6 O at 2.27 to 2.30 Å.", "The charge +1 is stable by only 0.08 eV, which is within this method's error, so it may not be stable at all. HSE06 often makes so wide a gap too narrow, by a few tenths of an eV or, in the widest, by over 2 eV, so levels may lie further from one edge or both than is given, and one just inside the true gap may be missed."]}, "run_times": {"this_property": ["Our DFT code, r²SCAN single point (12 atoms, 4×4×4 k-mesh): 4 s on 4 vCPUs (AMD EPYC 9R45).", "Our DFT code, HSE06 single point with band energies (12 atoms, 36 k-points, bands at 4 k-points): 48 s on 16 vCPUs (AMD EPYC).", "Our DFT code, r²SCAN single point with band energies (12 atoms, 5×5×5 k-mesh, bands at 4 k-points): 12 s on 4 vCPUs (AMD EPYC).", "Our DFT code, r²SCAN DFPT Γ-point phonons, permittivity and Born charges with their ground state (12 atoms, 4×4×4 k-mesh, further k-points of its own for the field's response): 31 s on 16 vCPUs (AMD EPYC).", "pydefect, finite-size charge corrections, 29 runs: 2 to 4 s each on 4 vCPUs, summing to 65 s.", "Its runs, timed or not, include those on the perfect crystal, and the semilocal search for the defect's structures."]}}